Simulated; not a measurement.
{"material": "amorphous Si₆₉La₃₁ oxynitride with 25% N", "family": "silicate glasses and oxynitrides", "design": {"base": "Si", "second": "La", "second_percent": 31, "third": null, "third_percent": 0, "fourth": null, "fourth_percent": 0, "nitrogen": 25}, "nominal_atomic_percent": {"La": 11.74, "N": 15.53, "O": 46.59, "Si": 26.14}, "method": "One cell of this glass, which learned potentials quenched from the melt and DFT then relaxed. One cell's values scatter about the glass's. Springs kept the hot anions from pairing. So fast a quench leaves more disorder than a real glass has, and the composition may really crystallise or unmix. VASP then calculated the cells in r²SCAN+rVV10 at one k-point, without spin. A cell counts as relaxed if no force is over 0.15 eV/Å. A learned potential proposes how the ions follow a strain or a field, and directions in which it slides are pinned. That can leave one cell's modulus a fifth too high. The moduli are Voigt's averages, an upper bound. Neighbours are counted within 1.32 times the cation's usual distance to its three nearest anions, and their means are over the cations. The mean bond length averages each kind of bond's median. The formation energy is from the elements' crystals and molecules, whose runs had their own cutoff and k-meshes, with no correction. The electrons' responses are plain r²SCAN's. The spectrum is of independent electrons on a finer mesh, with the empty bands raised by HSE06's shift. Tauc's line is fitted where α is 30,000 to 200,000 per cm, and no gap is given where it ends well below the cells' lowest transitions. The index is at 633 nm, from ε∞ in a finite field, with that spectrum's dispersion.", "check_against_measurements": {"summary": "Against measurements on dense films and bulk glasses of oxides and oxynitrides, this method's mean error, and its root-mean-square error in a change, were: density 1% low and 5% (45 cases); Young's modulus 18% low and 21% (29 cases); index 1% high and 3% (34 cases); dielectric constant κ 3% low and 37% (76 cases); Tauc gap 13% low and 23% (31 cases, and 1 with no value). Over amorphous materials of all sorts, they were 1% high and 2% for 50 bond lengths, and 1% high and 13% for 53 coordination numbers. No formation energy or thermal conductivity was compared.", "properties": {"density": {"bar": "met", "least_change_taken_as_resolved": "12%"}, "Young's modulus": {"bar": "missed, with an error in a change of 21% (23% among films), against a bar of 11% and 64% for predicting no change", "least_change_taken_as_resolved": "26%"}, "refractive index": {"bar": "missed, with an error in a change of 4.1% among films, against a bar of 3.5% and 19% for predicting no change", "least_change_taken_as_resolved": "7%"}, "dielectric constant κ": {"bar": "missed, with an error in a change of 37% (45% among films), against a bar of 15% and 90% for predicting no change", "least_change_taken_as_resolved": "57%"}, "Tauc gap": {"bar": "missed, with an error in a change of 23%, against a bar of 9% and 39% for predicting no change", "least_change_taken_as_resolved": "26%"}, "mean bond length": {"bar": "missed, with an error in a change of 2.7% among films, against a bar of 2% and 22% for predicting no change", "least_change_taken_as_resolved": "4%"}, "mean coordination number": {"bar": "missed, with an error in a change of 13% (15% among films), against a bar of 10% and 69% for predicting no change", "least_change_taken_as_resolved": "17%"}}}, "known_limit": "In the comparison with measurements, five of nine films with much La or Zr had a calculated κ of 1.6 to 1.8 times the measured one, though two of LaLuO₃ had a third too little. So a rise in κ that comes from adding either may not be real.", "atoms_in_the_cell": {"La": 12, "N": 16, "O": 48, "Si": 27}, "density_g_per_cm3": 4.005, "youngs_modulus_gpa": 97.741, "mean_coordination": 4.897, "mean_bond_length_angstrom": 2.063, "formation_energy_ev_per_atom": -2.729, "static_dielectric_constant": 11.732, "refractive_index": 1.829, "tauc_gap_ev": 4.842, "bulk_modulus_gpa": 79.7, "shear_modulus_gpa": 37.72, "electronic_dielectric_constant": 3.273, "hse06_gap_between_levels_at_gamma_ev": 4.679, "failures": [], "structure_from_the_learned_potential": {"cubic_cell_side_angstrom": 11.254, "positions_angstrom": {"La": [[8.449, 2.905, 10.251], [9.446, 7.16, 5.658], [10.7, 8.698, 10.137], [0.636, 10.411, 2.109], [5.412, 10.852, 0.073], [5.994, 7.835, 2.857], [2.678, 8.425, 5.56], [4.914, 3.882, 4.37], [6.863, 6.864, 10.012], [0.736, 4.618, 4.624], [8.899, 1.971, 4.659], [0.551, 5.116, 10.506]], "N": [[1.698, 8.542, 7.989], [7.332, 10.986, 4.478], [10.663, 1.447, 8.346], [4.926, 2.663, 1.563], [10.65, 3.322, 5.999], [1.403, 2.933, 8.241], [8.276, 5.523, 7.293], [2.612, 3.306, 0.497], [4.093, 9.928, 7.523], [4.932, 2.145, 10.181], [3.249, 1.967, 3.715], [10.526, 6.847, 8.398], [6.496, 10.144, 7.0], [7.288, 2.948, 3.007], [4.759, 0.451, 5.331], [3.024, 0.572, 1.211]], "O": [[9.833, 10.226, 8.802], [6.228, 5.395, 2.991], [2.996, 4.657, 3.233], [1.676, 5.874, 8.755], [10.905, 0.31, 3.988], [9.895, 9.887, 1.0], [10.287, 3.135, 3.184], [7.255, 3.245, 5.835], [5.673, 7.521, 7.491], [3.449, 7.38, 10.447], [7.085, 3.931, 0.732], [6.648, 3.546, 8.422], [5.787, 5.192, 6.424], [2.1, 11.002, 5.055], [7.048, 9.56, 1.361], [0.916, 6.753, 6.181], [8.766, 5.328, 2.085], [7.033, 7.218, 5.103], [4.526, 4.791, 10.71], [8.887, 9.19, 5.998], [2.616, 4.31, 5.98], [1.856, 0.042, 8.323], [10.265, 4.063, 8.666], [5.465, 1.216, 7.828], [0.768, 4.392, 1.892], [5.317, 0.373, 2.662], [7.273, 1.335, 0.532], [4.117, 9.113, 1.074], [11.175, 10.707, 6.541], [0.648, 9.189, 4.333], [2.841, 1.781, 6.44], [1.459, 8.902, 0.396], [4.421, 6.933, 5.115], [10.706, 6.683, 0.804], [5.967, 9.063, 9.539], [1.239, 1.272, 10.467], [8.704, 5.394, 9.962], [0.646, 1.727, 1.616], [8.741, 0.391, 6.716], [4.939, 9.43, 4.063], [3.213, 9.915, 10.012], [8.478, 8.198, 10.911], [10.267, 3.306, 0.342], [10.552, 6.421, 3.598], [8.764, 7.874, 2.297], [4.101, 3.506, 7.937], [2.747, 5.879, 1.017], [5.499, 6.748, 0.675]], "Si": [[7.839, 10.401, 5.971], [9.828, 6.568, 2.158], [4.001, 1.373, 2.354], [0.954, 6.979, 7.819], [2.628, 9.859, 8.467], [9.438, 5.54, 8.488], [11.001, 3.004, 7.56], [5.149, 11.209, 6.888], [1.075, 1.345, 8.865], [4.08, 6.216, 0.127], [5.773, 6.781, 5.991], [3.013, 8.803, 11.208], [10.068, 11.252, 7.615], [0.445, 10.658, 5.037], [4.318, 3.227, 0.018], [5.694, 10.881, 4.12], [3.169, 1.016, 5.07], [10.965, 3.082, 1.778], [1.96, 1.693, 0.591], [2.708, 3.243, 7.156], [2.401, 4.475, 1.785], [7.407, 4.522, 2.319], [6.643, 2.436, 1.527], [5.242, 2.602, 8.62], [5.597, 9.089, 7.973], [7.112, 4.343, 6.971], [8.528, 9.003, 1.093]]}}, "structure_relaxed_by_dft": {"cubic_cell_side_angstrom": 11.231, "positions_angstrom": {"La": [[8.425, 2.897, 10.242], [9.454, 7.141, 5.642], [10.681, 8.665, 10.099], [0.623, 10.381, 2.103], [5.395, 10.836, 0.084], [5.992, 7.827, 2.86], [2.707, 8.426, 5.524], [4.922, 3.857, 4.375], [6.829, 6.852, 9.974], [0.756, 4.595, 4.609], [8.874, 1.962, 4.649], [0.585, 5.08, 10.469]], "N": [[1.676, 8.531, 8.008], [7.32, 10.959, 4.451], [10.636, 1.441, 8.312], [4.899, 2.653, 1.56], [10.626, 3.345, 5.99], [1.398, 2.941, 8.238], [8.271, 5.501, 7.265], [2.593, 3.29, 0.479], [4.081, 9.91, 7.506], [4.929, 2.124, 10.165], [3.206, 1.968, 3.706], [10.524, 6.81, 8.393], [6.479, 10.115, 6.958], [7.255, 2.946, 3.011], [4.761, 0.477, 5.314], [3.004, 0.559, 1.203]], "O": [[9.781, 10.198, 8.783], [6.22, 5.395, 3.011], [3.014, 4.646, 3.218], [1.699, 5.847, 8.722], [10.877, 0.313, 3.986], [9.868, 9.894, 0.987], [10.238, 3.13, 3.174], [7.216, 3.202, 5.841], [5.673, 7.503, 7.488], [3.449, 7.37, 10.416], [7.053, 3.928, 0.736], [6.649, 3.533, 8.416], [5.777, 5.175, 6.413], [2.102, 10.992, 5.08], [7.032, 9.559, 1.377], [0.922, 6.748, 6.16], [8.748, 5.314, 2.079], [7.04, 7.211, 5.108], [4.512, 4.775, 10.685], [8.893, 9.174, 5.98], [2.616, 4.32, 5.977], [1.86, 0.052, 8.305], [10.231, 4.043, 8.666], [5.484, 1.215, 7.807], [0.773, 4.373, 1.906], [5.293, 0.386, 2.657], [7.265, 1.332, 0.537], [4.091, 9.083, 1.102], [11.15, 10.676, 6.53], [0.68, 9.179, 4.307], [2.861, 1.802, 6.444], [1.443, 8.882, 0.372], [4.422, 6.92, 5.104], [10.693, 6.649, 0.779], [5.952, 9.072, 9.523], [1.198, 1.252, 10.449], [8.657, 5.384, 9.937], [0.634, 1.72, 1.623], [8.716, 0.393, 6.689], [4.906, 9.419, 4.06], [3.217, 9.91, 10.002], [8.451, 8.184, 10.882], [10.251, 3.304, 0.334], [10.55, 6.406, 3.582], [8.76, 7.858, 2.281], [4.106, 3.513, 7.94], [2.733, 5.869, 1.007], [5.489, 6.73, 0.687]], "Si": [[7.828, 10.369, 5.938], [9.818, 6.547, 2.14], [3.964, 1.371, 2.348], [0.962, 6.966, 7.803], [2.621, 9.844, 8.458], [9.417, 5.522, 8.476], [10.977, 3.004, 7.549], [5.143, 11.194, 6.865], [1.065, 1.346, 8.841], [4.072, 6.203, 0.124], [5.772, 6.764, 5.986], [3.008, 8.785, 11.187], [10.034, 11.225, 7.597], [0.453, 10.643, 5.031], [4.307, 3.21, 0.013], [5.682, 10.867, 4.107], [3.164, 1.032, 5.069], [10.936, 3.078, 1.777], [1.94, 1.678, 0.584], [2.706, 3.261, 7.163], [2.404, 4.458, 1.775], [7.387, 4.514, 2.318], [6.615, 2.424, 1.537], [5.241, 2.592, 8.613], [5.587, 9.082, 7.954], [7.105, 4.327, 6.963], [8.508, 8.993, 1.082]]}}, "run_times": ["melt and quench on the learned potential PET-MAD-S 1.6 (with VASP's single points, to correct its pressure), 6 runs (100 to 103 atoms): 8,063 to 8,681 s each on 4 vCPUs (AMD EPYC).", "r²SCAN+rVV10 relaxation in VASP, 6 runs (100 to 103 atoms): 545 to 1,357 s each on 16 vCPUs (AMD EPYC, Intel Xeon).", "r²SCAN response to a field in VASP, 4 runs (103 atoms): 1,568 to 2,283 s each on 16 vCPUs (AMD EPYC, Intel Xeon).", "r²SCAN+rVV10 force constants in VASP, 4 runs (103 atoms): 837 to 1,593 s each on 16 vCPUs (AMD EPYC).", "r²SCAN+rVV10 elastic constants in VASP, 6 runs (100 to 103 atoms): 950 to 3,047 s each on 16 vCPUs (AMD EPYC).", "HSE06 levels in VASP, 4 runs (103 atoms): 201 to 342 s each on 16 vCPUs (AMD EPYC).", "r²SCAN optical spectrum in VASP, 4 runs (103 atoms): 750 to 1,220 s each on 16 vCPUs (AMD EPYC)."]}